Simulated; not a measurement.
{"formula": "Ba2ScWO6", "space_group": "R-3m", "property": "electric field gradients and quadrupole couplings", "method": {"name": "r²SCAN+U (U = 3 eV on W)", "program": "dft", "known_error": "In our tests on 74 crystals, none a known magnet or with a U, 83 quadrupole couplings lay typically 10% from the measured ones, but small ones can be far off, and in four salts with nearly degenerate d orbitals Fe's Mössbauer splittings were mostly 1.6 to 3 times too large."}, "notes": ["The gradients are for atoms at rest. Vzz is the tensor's principal value of largest size. A coupling is the size of eQVzz/h, for the isotope's tabulated quadrupole moment Q (Stone, IAEA, INDC(NDS)-0833, 2021).", "Spin–orbit coupling is left out, which can move the gradients at and beside W. In our tests it moved some heavy elements' by next to nothing, and Bi's in Bi₂Se₃ by over half.", "We haven't compared a gradient at W with measurement, so the known error doesn't cover it.", "The gradients are those of the magnetic state, whose order, uneven filling of the orbitals or slight distortion can give a site a gradient or an asymmetry that the structure's symmetry forbids. Where it makes a site's atoms differ, the largest is given. An NQR line leaves out the hyperfine field of that order, which would split it.", "The remaining notes are on the crystal's structure and ground state.", "The gap in r²SCAN+U may be too narrow, but a U on Mo or W can also open a gap in a crystal that is really a metal.", "The magnetic orders were compared without spin–orbit coupling, which is strong on W, and can change which is lowest.", "r²SCAN+U can choose the wrong magnetic order, or give one to a crystal that really has none.", "A U can give moments to a compound with one d electron that really has none, as it does the metal SrVO₃, and VO₂, whose ions really pair.", "With a U, an order of the d orbitals can distort a crystal far more than it really does."], "caution": "Some of these results are doubtful; see the notes after them.", "structure": {"cell": {"a": 5.835, "c": 14.033}, "sites": [["Ba", "6c", 0, 0, 0.2511], ["Sc", "3a", 0, 0, 0], ["W", "3b", 0, 0, 0.5], ["O", "18h", 0.1625, 0.8375, 0.5793]], "relaxed_in": "r²SCAN+U (U = 3 eV on W)", "starting_structure": "a calculated one, made by putting other elements into a structure from the Materials Project or the Crystallography Open Database and relaxing it with the learned potential PET-OMat"}, "values": {"sites": {"Ba": {"Vzz_1e21_V_per_m2": -2.78, "asymmetry": 0.01, "isotope": "137Ba", "quadrupole_coupling_size_MHz": 15.9, "highest_NQR_line_MHz": 7.93}, "Sc": {"Vzz_1e21_V_per_m2": -0.22, "asymmetry": 0.08, "Vzz_axis": "along c", "isotope": "45Sc", "quadrupole_coupling_size_MHz": 1.15, "highest_NQR_line_MHz": 0.246}, "W": {"Vzz_1e21_V_per_m2": -28.7, "asymmetry": 0.0}, "O": {"Vzz_1e21_V_per_m2": 2.3, "asymmetry": 0.88, "isotope": "17O", "quadrupole_coupling_size_MHz": 1.43, "highest_NQR_line_MHz": 0.385}}}, "ground_state": {"method": "r²SCAN+U", "program": "dft", "energy_above_hull_meV_per_atom": 14, "magnetic_order": "antiferromagnetic"}, "notes_on_the_results": {"notes": ["Where the asymmetry is near 1, Vzz's sign and axis say little.", "The remaining notes are on the crystal's structure and ground state.", "The crystal's relaxation began in space group I4/mmm with 10 atoms in the primitive cell, and didn't keep that symmetry.", "The lowest calculated mixture of competing phases rests on the fitted energy of W, with which that metal's compounds are usually off by 0.1 eV for each of its atoms, and seldom by over 0.3. Alloys and other metal-rich compounds of W are left out in r²SCAN+U, and one of them might lower the mixture.", "The electrons with a U may settle in several states, and this is the lowest that a search found in this cell."]}, "run_times": {"this_property": ["r²SCAN+U single point with electric field gradients (20 atoms, 168 k-points, spin-polarised): 42 s on 16 vCPUs (AMD EPYC)."]}}